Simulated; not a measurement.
{"material": "amorphous SiO₂/largely crystalline HfO₂ with an oxide layer of 50% La and 50% Na", "family": "dipole layers between amorphous silica and largely crystalline hafnia", "design": {"dopant": "Na", "codopant": "La", "share": 50}, "added_cations_1e14_per_cm2": {"La": 3.63, "Na": 3.63}, "method": "Learned potentials made this structure. NEP89 quenched the two films, and PET-MAD relaxed them, and then, with every mass set to 25 u, melted the middle of the stack at 5000 K, held it at 3200 K for 4.5 ps, cooled it to 1400 K in 9 ps and then to 100 K, and relaxed it. r²SCAN at 500 eV (PAW, Γ point, dipole correction) then relaxed it for up to 12 steps, towards 0.12 eV/Å. Atoms tagged 0 stayed where the potentials put them, and those tagged 2 moved as one body. The undoped stacks' and crystalline oxides' values were calculated beforehand in the DFT code, with the same PAW files. A threshold shift is the vacuum step of a blank, which is the same stack with a layer of HfO₂, less this stack's.", "check_against_measurements": "This method missed its check: for six elements, differences between mean shifts were 0.32 V off, where 0.25 was allowed and predicting no change gives 0.44. That supports a large change's direction, and not its size. The other quantities are unchecked. No measured shift was compared for Na.", "limits": "There is no silicon channel, gate metal or fixed charge, and the layer was put at the interface by hand. The potentials have no explicit long-range electrostatics. PET-MAD's energies favour large dipoles more than r²SCAN's do, so it probably exaggerates differences between layers. The slab's free faces can set its gap. The melt's height is fixed by an assumed volume for each oxide, which the added thickness mostly repeats.", "note": "This is one small glass. Its step scatters from glass to glass by 0.6 to 1.2 V, depending on the layer, so only the mean of many is a prediction. A state's shares are as the DFT code divides it among the atoms, and another division would give other shares.", "zero_of_the_shifts": "The blank only adds HfO₂ to HfO₂, which should shift nothing, yet its vacuum step lies 0.26 ± 0.05 V from that of the stack with no layer, for an unknown cause. So the zero of these shifts is unsure by about that much, and those from the blank were mostly more negative than the measured ones.", "threshold_shift_of_all_cells_V": {"mean": -1.167, "standard_error": 0.083, "cells": 125, "mean_from_the_stack_with_no_layer": -0.897}, "r2SCAN": {"vacuum_step_hafnia_less_silica_eV": 0.491, "slab_gap_eV": 3.691, "highest_filled_state_shares": {"O": 0.95, "Si": 0.0, "Hf": 0.04, "Na": 0.0, "La": 0.0}, "lowest_empty_state_shares": {"O": 0.58, "Si": 0.13, "Hf": 0.07, "Na": 0.05, "La": 0.17}, "threshold_shift_V": -2.332, "largest_force_left_eV_per_angstrom": 0.224, "dopants": {"La": {"effective_coordination_number": 5.1, "oxygen_bond_angstrom": 2.41, "share_of_its_oxygens_on_Si": 0.47, "share_of_its_oxygens_on_Hf": 0.71}, "Na": {"effective_coordination_number": 4.06, "oxygen_bond_angstrom": 2.354, "share_of_its_oxygens_on_Si": 0.81, "share_of_its_oxygens_on_Hf": 0.5}}, "Si_O_Si_bridges": 40, "oxygens_on_one_Si": 16, "O_O_bonds": 0}, "structure_from_the_learned_potentials": {"cell_angstrom": [10.5, 10.5, 29.0], "elements": "O Si O Si O O Si Si O Si O Si O O O O Si O O O O Si Si O O O Si O O O O O Si O O O O Si O O O O Si O O Si Si Si O O O Si O O Si O O O O O O Si Si O O O O O Si Si Si Si O Hf O O Hf O O O Hf Hf O O O Hf O Hf O Hf O O Hf O O O O Hf O O O O O Hf Hf O O Hf Hf O O Hf Hf O Hf O O Hf O O O O O O O O Hf O Hf O Hf O O O O O O Hf O O O Hf Hf Hf Na O La O La O O Na Na O O O La Na O La", "tags": "0011100001111100010101111001100101010111011010111111001101100000000000111122222221121211112122221211111121212222222221211112222111221212111121111111111111111111", "positions_angstrom": [[10.264, 2.8, 5.47], [2.263, 7.018, 7.015], [1.824, 5.079, 10.344], [5.681, 0.304, 9.873], [3.947, 6.426, 10.832], [3.798, 2.827, 8.26], [10.419, 5.594, 7.51], [8.931, 3.667, 5.979], [3.517, 6.931, 6.012], [0.93, 7.893, 12.479], [6.787, 1.488, 10.028], [3.772, 2.658, 9.856], [0.2, 3.738, 11.991], [8.298, 9.438, 14.967], [2.628, 7.058, 8.595], [5.298, 7.05, 7.835], [6.586, 6.3, 8.428], [9.684, 7.636, 16.348], [7.691, 7.498, 8.493], [8.938, 6.363, 10.649], [1.378, 5.684, 6.831], [8.347, 1.323, 10.265], [4.718, 1.504, 15.075], [9.042, 2.766, 10.034], [8.616, 0.578, 11.711], [4.754, 1.205, 6.318], [3.985, 2.627, 6.655], [5.788, 9.678, 10.96], [4.274, 1.129, 10.122], [5.816, 10.239, 8.289], [1.142, 0.468, 6.1], [2.184, 8.744, 13.089], [9.658, 3.0, 8.54], [1.505, 7.596, 10.954], [2.437, 2.69, 6.107], [2.312, 2.607, 10.59], [10.167, 6.987, 8.287], [5.178, 5.292, 11.049], [6.138, 0.78, 15.167], [7.847, 6.714, 14.616], [7.506, 3.908, 5.193], [9.54, 8.77, 9.942], [8.246, 7.933, 15.599], [3.308, 9.922, 7.41], [5.879, 5.295, 12.479], [5.055, 7.336, 6.248], [10.334, 10.076, 9.51], [9.057, 7.343, 9.414], [6.243, 5.798, 9.908], [0.198, 0.973, 13.297], [9.087, 0.513, 9.055], [1.667, 3.874, 11.44], [1.452, 8.335, 6.506], [1.031, 9.946, 8.507], [2.446, 6.535, 10.164], [0.532, 0.178, 10.858], [5.306, 8.948, 6.024], [2.718, 4.072, 12.685], [4.645, 3.831, 10.537], [5.923, 6.235, 5.383], [10.247, 4.506, 8.692], [1.723, 9.815, 7.085], [6.281, 4.722, 5.954], [6.855, 5.044, 7.443], [4.933, 3.802, 6.026], [8.547, 2.899, 7.362], [9.44, 5.187, 6.289], [0.447, 2.175, 7.955], [0.943, 2.064, 6.386], [4.836, 10.209, 6.983], [10.103, 0.017, 12.202], [3.131, 3.698, 14.201], [0.346, 2.455, 16.81], [2.364, 6.388, 19.548], [0.635, 6.445, 23.744], [0.63, 8.887, 23.806], [9.385, 2.499, 23.383], [2.381, 6.494, 21.785], [4.131, 6.444, 23.742], [2.382, 1.247, 21.801], [2.381, 7.74, 23.374], [2.639, 9.304, 14.899], [7.585, 1.49, 18.1], [9.381, 9.219, 21.992], [7.107, 8.308, 16.768], [5.884, 2.499, 23.383], [2.034, 5.343, 17.845], [5.905, 0.919, 19.516], [4.154, 1.972, 16.541], [2.449, 9.632, 19.616], [5.879, 6.498, 21.784], [4.612, 2.915, 14.192], [0.634, 5.082, 22.267], [2.382, 3.965, 21.986], [7.633, 8.887, 23.807], [0.632, 3.644, 23.802], [7.611, 10.463, 20.198], [9.382, 7.743, 23.376], [5.515, 2.752, 19.328], [5.787, 10.107, 17.88], [1.983, 2.745, 14.896], [1.749, 7.898, 16.032], [3.605, 0.524, 14.404], [8.462, 3.138, 17.146], [4.132, 10.333, 22.283], [0.623, 10.492, 20.095], [9.385, 6.495, 21.788], [10.378, 2.226, 14.815], [7.633, 10.335, 22.286], [5.884, 3.969, 21.988], [7.634, 1.202, 23.76], [2.383, 2.497, 23.384], [0.632, 10.334, 22.284], [9.386, 3.965, 21.984], [7.636, 5.081, 22.265], [0.636, 1.2, 23.76], [4.13, 8.885, 23.804], [9.315, 0.78, 19.52], [4.134, 1.199, 23.759], [4.206, 10.432, 20.168], [2.369, 10.273, 17.787], [9.782, 4.731, 17.405], [3.764, 8.019, 18.987], [5.883, 9.223, 21.996], [7.636, 3.644, 23.798], [5.883, 1.251, 21.801], [5.882, 7.741, 23.374], [5.238, 6.275, 17.119], [0.659, 3.872, 18.62], [9.378, 10.137, 17.784], [4.132, 5.081, 22.267], [2.381, 9.22, 21.992], [6.81, 3.98, 16.562], [9.383, 1.246, 21.802], [3.942, 5.3, 20.033], [7.63, 6.446, 23.738], [8.634, 1.686, 15.703], [0.476, 9.005, 17.189], [0.812, 5.147, 20.138], [10.148, 8.934, 12.554], [4.132, 3.642, 23.8], [7.462, 0.039, 16.563], [5.04, 8.211, 17.262], [2.184, 1.563, 16.832], [5.827, 7.895, 20.152], [0.48, 6.575, 13.283], [4.459, 4.117, 18.035], [3.337, 5.01, 15.1], [9.064, 5.261, 12.57], [9.553, 2.71, 19.136], [9.748, 4.057, 14.613], [4.846, 8.168, 9.736], [6.873, 9.942, 13.068], [1.099, 10.49, 15.735], [4.382, 8.557, 15.496], [2.312, 2.671, 18.465], [5.834, 5.404, 14.976], [2.736, 0.446, 11.849], [1.177, 8.105, 18.915], [0.764, 5.754, 15.715]]}, "structure_after_r2SCAN": {"cell_angstrom": [10.5, 10.5, 29.0], "elements": "O Si O Si O O Si Si O Si O Si O O O O Si O O O O Si Si O O O Si O O O O O Si O O O O Si O O O O Si O O Si Si Si O O O Si O O Si O O O O O O Si Si O O O O O Si Si Si Si O Hf O O Hf O O O Hf Hf O O O Hf O Hf O Hf O O Hf O O O O Hf O O O O O Hf Hf O O Hf Hf O O Hf Hf O Hf O O Hf O O O O O O O O Hf O Hf O Hf O O O O O O Hf O O O Hf Hf Hf Na O La O La O O Na Na O O O La Na O La", "tags": "0011100001111100010101111001100101010111011010111111001101100000000000111122222221121211112122221211111121212222222221211112222111221212111121111111111111111111", "positions_angstrom": [[10.264, 2.8, 5.47], [2.263, 7.018, 7.015], [1.645, 5.22, 10.43], [5.696, 0.356, 9.862], [3.926, 6.42, 10.795], [3.798, 2.827, 8.26], [10.419, 5.594, 7.51], [8.931, 3.667, 5.979], [3.517, 6.931, 6.012], [1.093, 8.091, 12.42], [6.802, 1.548, 9.966], [3.81, 2.708, 9.868], [0.42, 3.74, 12.382], [8.552, 9.828, 14.708], [2.628, 7.058, 8.595], [5.298, 7.05, 7.835], [6.586, 6.3, 8.428], [9.978, 8.055, 16.096], [7.691, 7.498, 8.493], [8.924, 6.352, 10.611], [1.378, 5.684, 6.831], [8.351, 1.333, 10.251], [4.942, 1.789, 14.838], [9.103, 2.756, 10.05], [8.613, 0.627, 11.71], [4.754, 1.205, 6.318], [3.985, 2.627, 6.655], [5.862, 9.757, 10.963], [4.283, 1.172, 10.127], [5.816, 10.239, 8.289], [1.142, 0.468, 6.1], [2.341, 8.974, 12.963], [9.658, 3.0, 8.54], [1.587, 7.782, 10.879], [2.437, 2.69, 6.107], [2.365, 2.76, 10.648], [10.167, 6.987, 8.287], [5.182, 5.333, 11.053], [6.383, 1.123, 14.975], [8.098, 7.124, 14.389], [7.506, 3.908, 5.193], [9.541, 8.778, 9.938], [8.531, 8.348, 15.377], [3.308, 9.922, 7.41], [5.913, 5.469, 12.454], [5.055, 7.336, 6.248], [10.32, 10.092, 9.499], [9.058, 7.356, 9.405], [6.232, 5.855, 9.908], [0.303, 1.094, 13.218], [9.057, 0.508, 9.027], [1.756, 4.025, 11.54], [1.452, 8.335, 6.506], [1.031, 9.946, 8.507], [2.426, 6.6, 10.163], [0.498, 0.255, 10.816], [5.306, 8.948, 6.024], [2.964, 4.448, 12.554], [4.744, 3.85, 10.512], [5.923, 6.235, 5.383], [10.247, 4.506, 8.692], [1.723, 9.815, 7.085], [6.281, 4.722, 5.954], [6.855, 5.044, 7.443], [4.933, 3.802, 6.026], [8.547, 2.899, 7.362], [9.44, 5.187, 6.289], [0.447, 2.175, 7.955], [0.943, 2.064, 6.386], [4.836, 10.209, 6.983], [10.114, 0.112, 12.21], [3.414, 4.0, 14.048], [0.568, 2.944, 16.443], [2.647, 6.856, 19.375], [0.91, 6.946, 23.546], [0.905, 9.388, 23.608], [9.66, 3.0, 23.185], [2.656, 6.995, 21.587], [4.405, 6.945, 23.544], [2.657, 1.748, 21.603], [2.656, 8.241, 23.176], [2.926, 9.614, 14.718], [7.893, 1.945, 17.817], [9.656, 9.72, 21.794], [7.395, 8.683, 16.542], [6.159, 3.0, 23.185], [2.312, 5.787, 17.689], [6.188, 1.354, 19.296], [4.322, 2.234, 16.286], [2.718, 10.072, 19.47], [6.153, 6.999, 21.587], [4.861, 3.205, 13.974], [0.909, 5.582, 22.069], [2.657, 4.466, 21.788], [7.908, 9.388, 23.609], [0.907, 4.144, 23.604], [7.883, 10.925, 19.991], [9.657, 8.244, 23.178], [5.8, 3.181, 19.1], [6.113, 10.498, 17.7], [2.225, 3.019, 14.601], [2.075, 8.253, 15.921], [3.921, 0.778, 14.056], [8.807, 3.572, 16.778], [4.407, 10.834, 22.085], [0.882, 10.939, 19.921], [9.66, 6.996, 21.59], [10.608, 2.691, 14.417], [7.908, 10.836, 22.088], [6.158, 4.47, 21.79], [7.908, 1.702, 23.562], [2.658, 2.998, 23.186], [0.907, 10.834, 22.086], [9.661, 4.466, 21.786], [7.91, 5.582, 22.067], [0.91, 1.701, 23.562], [4.405, 9.386, 23.606], [9.594, 1.2, 19.31], [4.408, 1.7, 23.561], [4.479, 10.91, 19.955], [2.498, 10.758, 17.682], [10.067, 5.196, 17.254], [4.044, 8.49, 18.79], [6.158, 9.724, 21.798], [7.911, 4.145, 23.6], [6.158, 1.752, 21.603], [6.156, 8.242, 23.176], [5.486, 6.684, 17.007], [0.902, 4.338, 18.486], [9.675, 10.536, 17.58], [4.407, 5.582, 22.069], [2.656, 9.721, 21.795], [7.078, 4.376, 16.314], [9.658, 1.747, 21.604], [4.225, 5.767, 19.834], [7.905, 6.948, 23.54], [8.937, 2.009, 15.404], [0.775, 9.415, 17.025], [1.078, 5.626, 19.958], [10.25, 9.026, 12.537], [4.406, 4.143, 23.602], [7.781, 0.466, 16.344], [5.339, 8.628, 17.1], [2.343, 1.978, 16.622], [6.192, 8.423, 19.956], [0.712, 6.742, 13.206], [4.658, 4.518, 17.875], [3.598, 5.261, 15.02], [9.139, 5.616, 12.694], [9.881, 3.096, 18.886], [9.662, 4.439, 14.664], [5.057, 8.12, 9.877], [6.8, 10.174, 13.085], [1.454, 10.803, 15.535], [4.692, 8.899, 15.306], [2.519, 3.123, 18.221], [6.053, 5.831, 14.909], [2.674, 0.664, 11.858], [1.449, 8.537, 18.761], [1.06, 6.147, 15.649]]}, "run_times": ["melt and quench of 2 cells with the learned potential PET-MAD, 64 runs (160 atoms): 2,275 to 6,032 s each on 4 vCPUs (AMD EPYC, Intel Xeon).", "r²SCAN relaxation, 125 runs (160 atoms): 146 to 963 s each on 16 vCPUs (AMD EPYC, Intel Xeon).", "HSE06 single point, 4 runs (160 atoms): 442 to 851 s each on 16 vCPUs (AMD EPYC, Intel Xeon)."]}